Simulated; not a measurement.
{"subject": "A step of wet etching: the Si–H bond of Si–H on the dimer of a nine-atom cage cut from Si(100) and capped with H, attacked in water by H₂O₂ with NH₃, as an oxidant, with 3 further water molecules", "context": "The cluster is a free molecule that stands for one site of silicon, with no lattice to hold it. The etchant is met in the SC-1 clean. Clusters and etchants are crossed systematically, so this needn't be a workable etch, and one step's rate isn't a film's etch rate.", "cluster_smiles": "[SiH2]1[SiH]2[SiH2][SiH]3[SiH2][SiH]1[SiH2][Si:1]3([H:2])[SiH2]2", "etchant_smiles": "[OH:3][OH:4].N", "numbered_atoms": "1 is the centre, 2 leaves it, and 3 or an atom like it attacks, and parts from 4. Protons on N, O, S and halogens are free to move, so the names are of the starting forms.", "total_charge": 0, "method": {"search": "A learned potential (OrbMol-v2), with a correction for the solvent that we fitted to DFT, searched at random for the complexes, intermediates and saddles, with protons passing directly or by way of the other molecules. It kept only paths on which the named etchant breaks the named bond, though a water may bind the centre too, and which leave the cluster's other bonds whole. So an attack by another of the molecules, on another bond or on a capping group may be faster. Most of that search ran on a quicker network that we taught to copy the potential, which then refined the lowest. All structures are closed shells, so no path by way of radicals, or of the solid's own electrons and holes, was searched.", "structures_and_vibrations": "B3LYP-D4 in PySCF, in a C-PCM continuum of water with SMD's radii (but at least 2 Å for metals), then converged the lowest candidates, followed each saddle downhill to both its ends by relaxations in short steps, and gave the vibrations, by differences of its forces. Its basis is def2-SVP on H to F, and def2-TZVP on heavier atoms without the main groups' f functions, with diffuse functions on N, chalcogens and halogens. Every structure, vibration and energy here is from DFT or beyond. ", "energies": "Final energies are single points by PySCF, in the def2-TZVPD basis with density fitting, in SMD's continuum of water at 25 °C, with SMD18's radii for Br and I and at least 2 Å for each metal. Elements past Kr have def2's scalar-relativistic core potentials, and there is no other relativity, no spin–orbit coupling and no counterpoise correction. The second continuum is C-PCM, with 1.2 times the van der Waals radii (1.32 Å for H, and at least 2.4 Å for metals) and no surface tensions. The values in a vacuum are on the same structures. There most ions with two or more negative charges don't bind their last electrons, which only the basis holds in. CCSD(T) is a composite estimate of its basis limit in a vacuum, with ωB97M-V's solvation energy added: Hartree–Fock in quadruple zeta, MP2's correlation extrapolated from triple and quadruple zeta (both by PySCF), and Psi4's DLPNO-CCSD(T) less its local MP2 in triple zeta, with its normal cut-offs, but for a tight one on pairs and looser ones on triples. The bases are jun-cc-pV(n+d)Z for H, B to F and Al to Cl, cc-pwCVnZ for the d block, and aug-cc-pwCVnZ less its highest diffuse shell for the heavier p block, with core potentials from Cu on. The d block's outer cores and the heavier p block's d shells are correlated, and other cores are frozen. On 14 small reactions of ours, the local approximation was 0.014 eV (0.6% of their mean size) from canonical CCSD(T) on average, and at most 0.04 eV (3%), and bound every complex a little too weakly.", "charges_and_bond_orders": "Charges, Wiberg's bond orders (both in intrinsic atomic orbitals) and frontier levels are ωB97M-V's in SMD. Atoms are numbered by their lines in that point's own structure, and angles are in degrees.", "free_energies": "A free energy adds to each method's energy the zero-point and thermal terms of a rigid rotor and harmonic oscillator, with Grimme's free-rotor entropy for soft modes, at 1 mol/L. Each state is the lowest arrangement that was found for it, with no symmetry number or entropy of conformers, so values are for one bond. Changes of conformer and of hydrogen bonds, the moves of protons away from an intermediate's centre or within the reactants' and products' complexes, and a metal's uptake of water are all taken to be fast.", "barriers_and_rates": "The barrier is the largest rise in free energy along the path, from the separate reactants, their complex, or any intermediate that is reached before that rise's top. B3LYP-D4, with estimated thermal terms, judges which minima off the path are so reached. But where such a minimum seemed deep enough to raise the barrier, and its way in lay within about 30 kJ/mol of that top, ωB97M-V at 25 °C settles it for all methods. Every method's barrier is along the path that is lowest by ωB97M-V, which needn't be its own lowest. Rates are Eyring's, with no tunnelling or recrossing. The continuum is that of pure water at 25 °C at every temperature, which is a rough stand-in for a hot or concentrated bath, and its own entropy is counted in the energy. Bringing molecules together costs a gas's entropy here, so a barrier from the separate reactants probably grows too fast with temperature, by roughly 15 kJ/mol in 100 K, and these rates give no reliable activation energy."}, "known_errors": "These calculations missed their check against measurements, in every method. On 31 measured rates of molecules in water, ωB97M-V's barriers are 13 kJ/mol (17%) off on average, which is over a hundredfold in rate. It orders 49 of 53 clearly different pairs of molecules' rates rightly, but its differences are about as far off as the measured ones are large. Against 19 etch rates of Si, Ge and their compounds, each taken as one site's barrier, it's 27 kJ/mol (30%) off, and orders only 16 of 21 clear pairs rightly, so it doesn't predict selectivities. Its 22 activation energies are 30 kJ/mol (51%) too low on average. No molecule tested an oxidation, fluoride's attack on Si, or any bond of Si or Ge but Si–O, and nothing tested HfO₂, ZrO₂, a low-k film or any III–V compound but AlN. For Si–Si and Si–H bonds, ωB97M-V's barriers are 4 kJ/mol (5%) off on average against five etch rates of silicon, in baths with no oxidant. In our oxidations by peroxides, ωB97M-V is on average 14 kJ/mol (about 12% of the barrier) above CCSD(T) at 100 highest saddles whose O–O is over 1.7 Å, by up to 49, but on average level with it at 292 shorter ones. So a barrier with a long O–O is probably too high, and its choice between two mechanisms with unlike O–O lengths is unreliable. The products' complex is the lowest oxidised form that was found, which may lie further steps beyond the last saddle. In our own tests, three new searches in place of the one, with an earlier and less thorough way of following them up, moved 102 barriers by 4 kJ/mol (6%) on average, 13 of them by over 10, and by at most 26. Converging and vibrating the structures again in a triple-zeta basis on every atom moved 21 smaller cases' barriers by 1.2 kJ/mol (1.4%) on average, and by at most 4. The forces leave out the grid's response. Adding it, on a finer grid, moved 34 structures' free energies by 0.3 kJ/mol on average (0.4% of a typical barrier), and by at most 3.", "separate_reactants": {"about": "The zero of every level is the cluster alone at 1 mol/L, and the etchant together with its waters at 1 mol/L, each in the continuum. That leaves out the coming together of NH₃ and H₂O₂ from a dilute bath, whose free energy is +3 kJ/mol by ωB97M-V at 1 mol/L, from three waters round each.", "cluster": {"centre": "Si8", "centre's_charge": 0.04, "centre's_neighbours": [{"atoms": "Si8–H21", "group": "H, which leaves", "length_ang": 1.489, "bond_order": 0.96, "charge": -0.08}, {"atoms": "Si8–Si4", "group": "SiH(Si)(Si)", "length_ang": 2.376, "bond_order": 0.98, "charge": 0.05, "angle_from_the_leaving_atom": 114}, {"atoms": "Si8–Si7", "group": "SiH₂(Si)", "length_ang": 2.353, "bond_order": 0.99, "charge": 0.24, "angle_from_the_leaving_atom": 114}, {"atoms": "Si8–Si9", "group": "SiH₂(Si)", "length_ang": 2.353, "bond_order": 0.99, "charge": 0.24, "angle_from_the_leaving_atom": 114}], "highest_filled_eV": -8.945, "lowest_empty_eV": 0.28}, "etchant_with_its_waters": {"molecules": "H₂O₂ + NH₃ + 3 H₂O", "highest_filled_eV": -10.094}}, "mechanism": "oxidation in several steps", "lowest_path_found": [{"point": "the reactants' complex", "molecules": "Si₉H₁₄ + H₂O₂ + NH₃ + 3 H₂O", "free_energy_at_25_C_kJ_per_mol": {"ωB97M-V": 26.9, "PBE0-D3(BJ)": 29.0, "r²SCAN-D4": 29.1, "LC-ωPBE-D3(BJ)": 26.6, "ωB97M-V in C-PCM": 31.9}, "energy_without_thermal_terms_by_ωB97M-V_kJ_per_mol": -29.3, "centre": "Si8", "centre's_charge": 0.06, "centre's_neighbours": [{"atoms": "Si8–H9", "group": "H, which leaves", "length_ang": 1.487, "bond_order": 0.96, "charge": -0.08}, {"atoms": "Si8–Si4", "group": "SiH(Si)(Si)", "length_ang": 2.37, "bond_order": 0.98, "charge": 0.06, "angle_from_the_leaving_atom": 114}, {"atoms": "Si8–Si7", "group": "SiH₂(Si)", "length_ang": 2.355, "bond_order": 0.98, "charge": 0.23, "angle_from_the_leaving_atom": 113}, {"atoms": "Si8–Si10", "group": "SiH₂(Si)", "length_ang": 2.351, "bond_order": 0.99, "charge": 0.24, "angle_from_the_leaving_atom": 114}]}, {"point": "saddle 1", "what": "Between the two ends of its descents, Si8–O11 forms.", "unstable_mode_per_cm": "64i", "that_mode_mostly_changes": ["Si8–O11"], "free_energy_at_25_C_kJ_per_mol": {"ωB97M-V": 65.7, "PBE0-D3(BJ)": 68.0, "r²SCAN-D4": 61.9, "LC-ωPBE-D3(BJ)": 71.2, "ωB97M-V in C-PCM": 70.5}, "energy_without_thermal_terms_by_ωB97M-V_kJ_per_mol": -0.2, "centre": "Si8", "centre's_charge": 0.21, "centre's_neighbours": [{"atoms": "Si8–H9", "group": "H, which leaves", "length_ang": 1.49, "bond_order": 0.91, "charge": -0.11}, {"atoms": "Si8–Si4", "group": "SiH(Si)(Si)", "length_ang": 2.37, "bond_order": 0.96, "charge": 0.04, "angle_from_the_leaving_atom": 122}, {"atoms": "Si8–Si7", "group": "SiH₂(Si)", "length_ang": 2.417, "bond_order": 0.88, "charge": 0.14, "angle_from_the_leaving_atom": 99}, {"atoms": "Si8–Si10", "group": "SiH₂(Si)", "length_ang": 2.347, "bond_order": 0.97, "charge": 0.23, "angle_from_the_leaving_atom": 124}, {"atoms": "Si8–O11", "group": "O(O)", "length_ang": 2.279, "bond_order": 0.17, "charge": -0.53, "hydrogen_bonds_accepted": 2, "angle_from_the_leaving_atom": 73}]}, {"point": "intermediate 1", "what": "an adduct", "molecules": "Si₉H₁₅O₂⁻ + NH₄⁺ + 3 H₂O", "free_energy_at_25_C_kJ_per_mol": {"ωB97M-V": 53.2, "PBE0-D3(BJ)": 56.8, "r²SCAN-D4": 50.1, "LC-ωPBE-D3(BJ)": 63.4, "ωB97M-V in C-PCM": 60.5}, "energy_without_thermal_terms_by_ωB97M-V_kJ_per_mol": -12.8, "centre": "Si8", "centre's_charge": 0.36, "centre's_neighbours": [{"atoms": "Si8–H9", "group": "H, which leaves", "length_ang": 1.495, "bond_order": 0.89, "charge": -0.14}, {"atoms": "Si8–Si4", "group": "SiH(Si)(Si)", "length_ang": 2.38, "bond_order": 0.94, "charge": 0.01, "angle_from_the_leaving_atom": 122}, {"atoms": "Si8–Si7", "group": "SiH₂(Si)", "length_ang": 2.372, "bond_order": 0.92, "charge": 0.18, "angle_from_the_leaving_atom": 130}, {"atoms": "Si8–Si10", "group": "SiH₂(Si)", "length_ang": 2.495, "bond_order": 0.77, "charge": 0.06, "angle_from_the_leaving_atom": 91}, {"atoms": "Si8–O11", "group": "O(O)", "length_ang": 1.939, "bond_order": 0.33, "charge": -0.54, "hydrogen_bonds_accepted": 2, "angle_from_the_leaving_atom": 88}]}, {"point": "saddle 2", "what": "Between the two ends of its descents, H9–O11 forms, Si8–H9 breaks and O11–O12 breaks.", "unstable_mode_per_cm": "645i", "that_mode_mostly_changes": ["H9–O11", "O11–O12"], "free_energy_at_25_C_kJ_per_mol": {"ωB97M-V": 117.3, "PBE0-D3(BJ)": 97.5, "r²SCAN-D4": 64.5, "LC-ωPBE-D3(BJ)": 141.2, "ωB97M-V in C-PCM": 122.8}, "energy_without_thermal_terms_by_ωB97M-V_kJ_per_mol": 59.1, "centre": "Si8", "centre's_charge": 0.42, "centre's_neighbours": [{"atoms": "Si8–H9", "group": "H, which leaves", "length_ang": 1.579, "bond_order": 0.61, "charge": -0.08}, {"atoms": "Si8–Si4", "group": "SiH(Si)(Si)", "length_ang": 2.382, "bond_order": 0.93, "charge": -0.0, "angle_from_the_leaving_atom": 122}, {"atoms": "Si8–Si7", "group": "SiH₂(Si)", "length_ang": 2.432, "bond_order": 0.83, "charge": 0.14, "angle_from_the_leaving_atom": 89}, {"atoms": "Si8–Si10", "group": "SiH₂(Si)", "length_ang": 2.371, "bond_order": 0.92, "charge": 0.17, "angle_from_the_leaving_atom": 132}, {"atoms": "Si8–O11", "group": "O(O)", "length_ang": 1.793, "bond_order": 0.48, "charge": -0.58, "hydrogen_bonds_accepted": 1, "angle_from_the_leaving_atom": 60}], "other_changing_bonds": [{"atoms": "H9–O11", "length_ang": 1.703, "bond_order": 0.21}, {"atoms": "O11–O12", "length_ang": 1.725, "bond_order": 0.68}]}, {"point": "the products' complex", "molecules": "Si₉H₁₃O⁻ + NH₄⁺ + 4 H₂O", "free_energy_at_25_C_kJ_per_mol": {"ωB97M-V": -377.8, "PBE0-D3(BJ)": -381.8, "r²SCAN-D4": -385.8, "LC-ωPBE-D3(BJ)": -380.4, "ωB97M-V in C-PCM": -375.0}, "energy_without_thermal_terms_by_ωB97M-V_kJ_per_mol": -443.8, "centre": "Si8", "centre's_charge": 0.62, "centre's_neighbours": [{"atoms": "Si8–H9", "group": "H(O), which leaves", "length_ang": 2.845, "bond_order": 0, "charge": 0.38}, {"atoms": "Si8–Si4", "group": "SiH(Si)(Si)", "length_ang": 2.397, "bond_order": 0.9, "charge": -0.03}, {"atoms": "Si8–Si7", "group": "SiH₂(Si)", "length_ang": 2.369, "bond_order": 0.92, "charge": 0.16}, {"atoms": "Si8–Si10", "group": "SiH₂(Si)", "length_ang": 2.37, "bond_order": 0.92, "charge": 0.16}, {"atoms": "Si8–O12", "group": "O", "length_ang": 1.619, "bond_order": 0.9, "charge": -1.0, "hydrogen_bonds_accepted": 2}], "imaginary_modes_counted_as_real_per_cm": ["8i"]}], "barrier": {"at_25_C_kJ_per_mol": {"ωB97M-V": 117.3, "PBE0-D3(BJ)": 97.5, "r²SCAN-D4": 64.5, "LC-ωPBE-D3(BJ)": 141.2, "ωB97M-V in C-PCM": 122.8}, "range_over_the_methods_kJ_per_mol": 76.7, "that_range_as_percent_of_ωB97M-V's_barrier": 65, "by_ωB97M-V_it_runs": "from the separate reactants to saddle 2", "its_parts_by_ωB97M-V_kJ_per_mol": {"energy_in_a_vacuum": 63.0, "the_continuum": -4.0, "zero_point_energy": 1.3, "thermal_enthalpy": 1.4, "minus_T_times_entropy": 55.5}, "the_same_rise_by_the_structures'_B3LYP-D4_kJ_per_mol": 107.5}, "rates": [{"celsius": 25, "barrier_by_ωB97M-V_kJ_per_mol": 117.3, "log10_of_the_rate_per_second_with_1_mol_per_L_of_etchant_with_its_parts_together": {"ωB97M-V": -7.8, "PBE0-D3(BJ)": -4.3, "r²SCAN-D4": 1.5, "LC-ωPBE-D3(BJ)": -11.9, "ωB97M-V in C-PCM": -8.7}}, {"celsius": 80, "barrier_by_ωB97M-V_kJ_per_mol": 127.9, "log10_of_the_rate_per_second_with_1_mol_per_L_of_etchant_with_its_parts_together": {"ωB97M-V": -6.0, "PBE0-D3(BJ)": -3.1, "r²SCAN-D4": 1.8, "LC-ωPBE-D3(BJ)": -9.6, "ωB97M-V in C-PCM": -6.9}}], "net_reaction": {"about": "That bond's reaction with the neutral reagent, between separate molecules in the continuum with no explicit water, each at 1 mol/L but for water, which is pure. The path's own products may differ from these, as by taking up water. Against eight measured equilibria, ωB97M-V's net reactions are 28 kJ/mol (109%) too favourable for the four in which HF replaces a borate's OH, and 6 (47%) off on average for the rest.", "smiles": "OO + [SiH2]1[SiH]2[SiH2][SiH]3[SiH2][SiH]1[SiH2][SiH]3[SiH2]2 >> O + O[Si]12[SiH2][SiH]3[SiH2][SiH]([SiH2][SiH]1[SiH2]3)[SiH2]2", "free_energy_at_25_C_kJ_per_mol": {"ωB97M-V": -394.5, "PBE0-D3(BJ)": -389.0, "r²SCAN-D4": -391.5, "LC-ωPBE-D3(BJ)": -395.1, "CCSD(T)": -404.3, "ωB97M-V in C-PCM": -392.0}, "energy_without_thermal_terms_by_ωB97M-V_kJ_per_mol": -411.3}, "starts_in_the_search": 8975, "series": ["Si–H on cages cut from silicon, in which what changes is the site", "Si–H on the dimer of a nine-atom cage cut from Si(100) and capped with H with each etchant"], "structures_ang": {"the separate cluster": ["Si 0.179 0.973 -2.211", "Si -1.474 -0.580 -1.582", "Si -2.588 0.202 0.332", "Si -0.836 0.200 1.903", "Si 0.384 2.157 1.434", "Si 1.636 1.467 -0.430", "Si 2.528 -0.532 0.420", "Si 0.584 -1.581 1.232", "Si -0.446 -2.489 -0.679", "H 0.963 0.425 -3.353", "H -0.476 2.228 -2.677", "H -2.379 -0.870 -2.729", "H -3.673 -0.747 0.709", "H -3.185 1.555 0.165", "H -1.294 0.101 3.315", "H 1.299 2.521 2.551", "H -0.507 3.316 1.160", "H 2.668 2.452 -0.860", "H 3.221 -1.360 -0.605", "H 3.495 -0.233 1.513", "H 0.843 -2.577 2.307", "H 0.540 -3.127 -1.593", "H -1.480 -3.500 -0.323"], "the reactants' complex": ["Si -3.501 0.394 -1.859", "Si -2.036 0.834 -0.070", "Si -0.276 2.158 -0.883", "Si 0.760 0.646 -2.359", "Si -0.562 0.771 -4.304", "Si -2.388 -0.575 -3.691", "Si -1.222 -2.477 -2.957", "Si 0.331 -1.511 -1.473", "H 1.547 -2.347 -1.290", "Si -0.906 -1.146 0.493", "O 2.444 1.213 3.804", "O 1.802 1.642 2.585", "N -0.700 1.926 3.396", "O 2.541 0.099 0.462", "O 1.955 -1.439 3.879", "O 2.977 -2.342 1.520", "H -4.583 -0.523 -1.400", "H -4.149 1.666 -2.287", "H -2.789 1.449 1.059", "H -0.769 3.361 -1.609", "H 0.614 2.615 0.215", "H 2.200 0.924 -2.610", "H -0.942 2.169 -4.645", "H 0.118 0.174 -5.489", "H -3.348 -0.838 -4.800", "H -2.091 -3.487 -2.293", "H -0.556 -3.133 -4.118", "H -0.059 -0.950 1.697", "H -1.842 -2.272 0.761", "H 2.278 0.228 3.818", "H 0.812 1.754 2.868", "H -0.722 2.308 4.344", "H -1.203 1.036 3.424", "H -1.251 2.558 2.811", "H 2.263 0.676 1.216", "H 3.245 0.585 0.010", "H 2.325 -1.850 3.056", "H 2.435 -1.855 4.611", "H 2.850 -1.476 1.050", "H 2.397 -2.967 1.059"], "saddle 1": ["Si -1.724 -2.685 3.515", "Si -2.568 -1.715 1.545", "Si -1.319 -2.650 -0.210", "Si 0.792 -1.667 0.147", "Si 1.716 -3.061 1.801", "Si 0.585 -2.295 3.711", "Si 0.960 0.000 3.398", "Si 0.331 0.450 1.109", "H 1.188 1.642 0.854", "Si -1.987 0.564 1.462", "O -0.072 1.140 -1.025", "O -1.029 0.433 -1.862", "N 2.151 1.100 -2.490", "O -0.405 3.715 -1.524", "O 1.121 3.475 -3.759", "O -0.562 1.304 -4.505", "H -2.417 -2.109 4.704", "H -2.019 -4.147 3.505", "H -4.035 -1.964 1.441", "H -1.247 -4.134 -0.069", "H -1.912 -2.361 -1.543", "H 1.612 -1.604 -1.095", "H 3.179 -2.836 1.982", "H 1.520 -4.506 1.495", "H 1.097 -2.891 4.980", "H 2.416 0.244 3.649", "H 0.233 0.809 4.424", "H -2.747 1.224 0.359", "H -2.348 1.265 2.726", "H 1.266 1.056 -1.873", "H -1.886 0.782 -1.558", "H 2.196 0.282 -3.105", "H 2.992 1.125 -1.906", "H 2.090 1.960 -3.062", "H -0.302 2.744 -1.280", "H -0.021 4.204 -0.781", "H 0.590 3.726 -2.958", "H 1.309 4.297 -4.234", "H 0.005 2.092 -4.375", "H -0.748 0.993 -3.593"], "intermediate 1": ["Si 3.832 -1.906 -0.478", "Si 3.650 -1.518 1.829", "Si 3.385 0.782 2.210", "Si 1.287 1.173 1.223", "Si 1.785 1.203 -1.078", "Si 1.923 -1.085 -1.578", "Si -0.038 -1.955 -0.600", "Si -0.178 -0.694 1.403", "H -1.109 -0.848 2.563", "Si 1.501 -2.167 2.516", "O -1.598 0.253 0.485", "O -2.185 1.338 1.272", "N -2.110 1.152 -2.084", "O -3.858 -1.204 0.102", "O -4.713 0.026 -2.188", "O -1.600 3.500 -0.366", "H 5.051 -1.264 -1.051", "H 3.961 -3.371 -0.731", "H 4.838 -2.089 2.535", "H 4.440 1.653 1.617", "H 3.374 1.045 3.679", "H 0.702 2.480 1.641", "H 3.055 1.923 -1.384", "H 0.712 1.857 -1.878", "H 2.017 -1.366 -3.042", "H 0.107 -3.416 -0.340", "H -1.149 -1.806 -1.587", "H 1.347 -3.651 2.348", "H 1.497 -1.966 4.006", "H -1.470 0.858 -2.827", "H -1.943 2.137 0.742", "H -3.080 0.827 -2.292", "H -2.078 2.174 -1.978", "H -1.819 0.740 -1.162", "H -4.419 -1.038 0.875", "H -3.017 -0.705 0.280", "H -4.495 -0.479 -1.363", "H -4.861 -0.649 -2.868", "H -2.081 4.309 -0.134", "H -0.662 3.747 -0.318"], "saddle 2": ["Si -2.858 -0.215 -3.662", "Si -2.725 -1.380 -1.626", "Si -0.541 -2.205 -1.380", "Si 0.694 -0.213 -1.176", "Si 0.880 0.551 -3.392", "Si -1.244 1.488 -3.731", "Si -1.359 2.750 -1.751", "Si -0.724 1.251 0.056", "H -0.146 2.490 0.845", "Si -2.818 0.143 0.163", "O -0.160 1.045 1.746", "O -0.214 -0.493 2.525", "N 2.494 1.192 2.651", "O 1.014 0.086 4.885", "O 3.867 -1.055 1.598", "O 1.584 -2.456 2.086", "H -4.219 0.376 -3.809", "H -2.667 -1.162 -4.798", "H -3.773 -2.439 -1.566", "H -0.100 -3.049 -2.525", "H -0.453 -3.041 -0.148", "H 2.021 -0.444 -0.540", "H 1.920 1.611 -3.526", "H 1.230 -0.543 -4.341", "H -1.358 2.253 -5.007", "H -2.699 3.390 -1.579", "H -0.386 3.879 -1.896", "H -3.980 1.070 0.040", "H -3.015 -0.626 1.432", "H 2.985 2.090 2.627", "H -1.176 -0.631 2.542", "H 2.273 0.924 3.627", "H 1.578 1.258 2.153", "H 3.079 0.441 2.218", "H 1.323 -0.745 5.275", "H 0.478 -0.185 4.096", "H 3.066 -1.629 1.710", "H 3.969 -0.959 0.639", "H 0.875 -1.765 2.160", "H 1.285 -3.051 1.383"], "the products' complex": ["Si 2.858 1.740 3.464", "Si 0.511 1.726 3.607", "Si -0.230 -0.481 3.911", "Si 0.445 -1.457 1.880", "Si 2.742 -1.866 2.174", "Si 3.623 0.277 1.791", "Si 2.551 0.772 -0.242", "Si 0.283 0.270 0.226", "H -1.014 -1.611 -1.470", "Si -0.416 2.149 1.490", "O -1.330 -2.525 -1.748", "O -0.631 -0.086 -1.063", "N -3.086 0.794 -1.568", "O 0.033 0.811 -3.464", "O -2.582 0.481 -4.368", "O -2.890 -2.246 -3.966", "H 3.330 3.123 3.169", "H 3.440 1.347 4.779", "H 0.058 2.666 4.673", "H 0.352 -1.153 5.106", "H -1.714 -0.491 4.061", "H -0.326 -2.690 1.549", "H 3.269 -2.810 1.148", "H 3.071 -2.423 3.516", "H 5.112 0.312 1.724", "H 3.109 -0.116 -1.305", "H 2.769 2.180 -0.680", "H -1.903 2.206 1.620", "H 0.027 3.450 0.912", "H -0.523 -3.042 -1.889", "H -3.262 1.744 -1.230", "H -3.098 0.776 -2.611", "H -3.811 0.169 -1.201", "H -2.111 0.458 -1.262", "H -0.161 0.455 -2.546", "H 0.664 0.186 -3.850", "H -2.701 -0.497 -4.323", "H -1.626 0.614 -4.163", "H -2.292 -2.391 -3.186", "H -2.541 -2.822 -4.663"]}, "run_times": ["search by a learned potential (OrbMol-v2) plus a model of solvation (40 atoms): 1,098 s on 32 vCPUs (AMD EPYC).", "convergence of saddles, with the descents to their ends, by B3LYP-D4 in C-PCM water, in PySCF, 3 runs (40 atoms): 2,411 to 6,526 s each on 16 vCPUs (AMD EPYC).", "relaxation of the lowest candidates by B3LYP-D4 in C-PCM water, in PySCF, 5 runs (23 to 40 atoms): 46 to 1,445 s each on 16 vCPUs (AMD EPYC, Intel Xeon).", "vibrations by B3LYP-D4 in C-PCM water, in PySCF, 12 runs (23 to 40 atoms): 396 to 2,539 s each on 32 vCPUs (AMD EPYC, Intel Xeon).", "def2-TZVPD single points in PySCF, in four functionals in SMD water, and in ωB97M-V also in C-PCM and a vacuum, 7 runs (40 atoms): 805 to 1,506 s each on 16 vCPUs (AMD EPYC, Intel Xeon).", "search by a learned potential (OrbMol-v2) plus a model of solvation, 3 runs (17 to 24 atoms): 33 to 508 s each on 16 vCPUs (AMD EPYC).", "relaxation of the lowest candidates by B3LYP-D4 in C-PCM water, in PySCF, 3 runs (3 to 17 atoms): 17 to 174 s each on 4 vCPUs (AMD EPYC).", "vibrations by B3LYP-D4 in C-PCM water, in PySCF (17 atoms): 131 s on 16 vCPUs (Intel Xeon).", "search by a learned potential (OrbMol-v2) plus a model of solvation, 2 runs (3 to 4 atoms): 10 to 60 s each on 4 vCPUs (AMD EPYC).", "vibrations by B3LYP-D4 in C-PCM water, in PySCF, 2 runs (3 to 4 atoms): 7 to 13 s each on 4 vCPUs (AMD EPYC).", "def2-TZVPD single points in PySCF, in four functionals in SMD water, and in ωB97M-V also in C-PCM and a vacuum, 5 runs (3 to 24 atoms): 18 to 795 s each on 4 vCPUs (AMD EPYC)."]}